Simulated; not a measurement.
{"step": "Si(CH3)3(N(CH3)2)* → Si(CH3)3* + N(CH3)2*", "face": "W(110)", "about": "Part of a network of reactions for the thermal atomic layer deposition of W on itself. The slab was cut from the crystal at rev-vdW-DF2's lattice (a = 3.172 Å), and is 6.7 Å thick, with its lowest 50% of atoms held. In rev-vdW-DF2's tests of this slab with Cl, CO and an adatom, a finer k-mesh than the energies' moved an energy of adsorption by up to 0.04 eV (2.1%), a wider cell (where the site was the same) by 0.010 eV (0.5%), and more held layers by 0.02 eV (0.8%), where the percentages are of those energies' mean size.", "method": "Plane-wave PAW DFT in our DFT code. rev-vdW-DF2 made the structures and vibrations, from starts that learned potentials proposed, and r²SCAN+rVV10, optB88-vdW and RPBE are single points on those structures. optB88-vdW is close kin to rev-vdW-DF2, so their agreement shows little, and RPBE has no dispersion, so it binds large fragments too weakly. A star marks what is adsorbed. Each fragment is alone in its cell on a clean face, where a film that grows is crowded and rough. Energies are electronic, with no zero-point energy unless they say so. The slab is W64, with its lowest 32 atoms held, in a cell of 1.14 nm² by 25 Å, with a dipole correction. Its k-mesh is 3×3 for structures and 3×3 for energies, which are extrapolated from a Gaussian smearing of 0.2 eV. Each energy had a search for lower electronic states. rev-vdW-DF2's also tested for a magnet, and the other methods have spin only where it found one. Wavenumbers are with the slab held still, so by the reduced mass the stretch of a bond to one of its atoms is too low, by up to about half where that atom is much the lighter. Reactants and products are each at their lowest found, and apart, from runs that aren't among those timed here. For a metal complex that any cycle doses, a whole silane, H2, O2, O3 and N2O, that is only among the forms in which it lands from the gas. Free molecules and solids were relaxed in rev-vdW-DF2 too, in cells and meshes of their own, and each method has one cutoff for them and the slab. Atoms count as bonded within 1.22 times the sum of their covalent radii plus 0.1 Å, and hollows of different stacking aren't told apart.", "search": "The learned potential PET-MAD began 18 scans and 40 guesses with the bonds half made, and refined the lowest, which it also tried at 24 other places. Another learned potential climbed from 32 copies of the lowest tops. DFT tried 2 of the lowest paths, and a lower one may exist. Moves between sites and conformers are taken to be faster than the step. One calculator jumped between all these structures, which is the likely cause of any warning on its trajectory's energy.", "known_errors": ["Against 15 barriers of small molecules on Ru, Rh, Ir and NiAl, derived from measurements (three are those of functionals that match molecular beams, one of them RPBE), the mean absolute error was 0.41 eV (46% of the mean size) in rev-vdW-DF2, 0.50 (55%) in r²SCAN+rVV10, 0.35 (39%) in optB88-vdW and 0.16 (18%) in RPBE. On average rev-vdW-DF2 put the 7 from the gas 0.56 eV (77%) too low, the 5 splittings on the surface 0.29 eV (31%) too low and the 3 recombinations 0.28 eV (22%) too high. In rev-vdW-DF2, 29 differences between them of over 0.2 eV (0.87 on average) were 58% off, and 86% had the right sign. So rev-vdW-DF2 missed our pass mark (0.2 eV and 25%, with differences under 50% off and 85% right in sign). RPBE met it. Trends between faces are barely tested. No measured case had a halogen, a precursor or a large ligand, or was on Mo or a silicide.", "A random 162 steps were searched again on PET-MAD alone, about three times as hard and from another seed. In rev-vdW-DF2 its top was over 0.1 eV lower (about 14% of a typical barrier) in 24, and that much higher in 11. Only 10 of the lower ones were converged saddles that lead to the products, and those were at most 0.5 eV lower.", "As a test of the program alone, VASP made r²SCAN+rVV10 single points on the same structures for 1099 steps of smaller fragments without spin. Its barriers differed from our DFT code's by a mean 0.004 eV (0.6% of their mean size), and by at most 0.03."], "outcome": "On the lowest proposed path DFT couldn't converge this step's saddle, so the barrier is only an estimate, which may be too high or too low. The top is no stationary point: DFT relaxed it with its reacting coordinates held where PET-MAD's path was highest, and with springs on any other bond within the adsorbate that was about to part. Its distances from the slab were held too, as a first relaxation slid away from that point or was otherwise unsound. ", "reaction_energy_eV": {"rev-vdW-DF2": -1.14, "r²SCAN+rVV10": -1.3, "optB88-vdW": -0.94, "RPBE": -0.98, "range": "0.36 eV, 33% of their mean size (0.36 eV without RPBE)", "signs": "agree"}, "in_rev-vdW-DF2": {"apart": {"Si(CH3)3(N(CH3)2)*": "N to 1 W", "N(CH3)2*": "N to 2 W", "Si(CH3)3*": "Si to 3 W; C to 1 W (×2); H to 1 W (×2)"}, "at_the_top": {"bonds_to_the_slab_Å": {"N5–W(s)": [2.15], "Si10–W(s)": [2.69, 2.77, 3.11], "H12–W(s)": [2.09], "C19–W(s)": [2.52]}, "own_bonds_Å": {"C1–N5": 1.46, "N5–C6": 1.46, "N5–Si10": 2.25, "Si10–C11": 1.91, "Si10–C15": 1.91, "Si10–C19": 2.05}, "bader_charge_e": -0.71, "bader_charges_e": {"C1": 0.3, "N5": -1.16, "C6": 0.28, "Si10": 1.92, "C11": -0.73, "C15": -0.64, "C19": -0.67}, "work_function_eV": {"clean": 5.02, "with_it": 3.88}, "d_band_centre_of_the_bonded_atoms_when_clean_eV": 0.0, "largest_move_of_a_slab_atom_Å": 0.16, "structure_Å": "C1 0.00 0.00 2.82; H2 0.01 0.09 3.92; H3 0.05 -1.07 2.55; H4 -1.00 0.39 2.49; N5 1.09 0.76 2.21; C6 1.08 2.12 2.74; H7 0.79 2.15 3.81; H8 0.30 2.74 2.22; H9 2.06 2.60 2.62; Si10 3.17 -0.10 2.42; C11 2.77 -1.93 2.78; H12 2.58 -2.77 2.04; H13 3.62 -2.34 3.35; H14 1.87 -1.98 3.42; C15 3.13 0.63 4.18; H16 3.52 1.66 4.22; H17 3.79 0.01 4.80; H18 2.14 0.62 4.64; C19 5.22 -0.13 2.40; H20 5.69 -1.13 2.43; H21 5.87 0.57 1.78; H22 5.37 0.36 3.38; W(s) 1.69 0.54 0.16; W(s) 2.60 -2.06 0.07; W(s) 4.41 0.57 0.13"}}, "notes": ["Si(CH3)3(N(CH3)2)* is taken as it lands from the gas, with no full bond from its Si to the slab. A form with one may be much lower, and may be the one in which it lands on another face.", "In RPBE the reactant lies above the free molecule at this structure, so that method's rates here mean little."], "run_times": ["a search for a fragment's poses with the learned potential PET-MAD (86 atoms): 631 s on 16 vCPUs (Intel Xeon).", "a search for a step's saddles with the learned potential PET-MAD (86 atoms): 3,628 s on 16 vCPUs (Intel Xeon).", "rev-vdW-DF2 search for a saddle and its ends in our DFT code, with the learned potential PET-MAD choosing the steps (86 atoms): 8,469 s on 16 vCPUs (AMD EPYC).", "rev-vdW-DF2 relaxation of a slab in our DFT code (64 atoms): 78 s on 16 vCPUs (Intel Xeon).", "rev-vdW-DF2 single point on a slab in our DFT code, with a search for lower electronic states, 3 runs (64 to 86 atoms): 122 to 563 s each on 16 vCPUs (AMD EPYC, Intel Xeon).", "r²SCAN+rVV10 single point on a slab in our DFT code, with a search for lower electronic states, 2 runs (64 to 86 atoms): 151 to 527 s each on 16 vCPUs (AMD EPYC, Intel Xeon).", "optB88-vdW single point on a slab in our DFT code, with a search for lower electronic states, 2 runs (64 to 86 atoms): 45 to 256 s each on 16 vCPUs (AMD EPYC, Intel Xeon).", "RPBE single point on a slab in our DFT code, with a search for lower electronic states, 2 runs (64 to 86 atoms): 29 to 86 s each on 16 vCPUs (AMD EPYC, Intel Xeon).", "searches for saddles and their ends with a learned potential, and not DFT (86 atoms): 23 s on one shared H100.", "rev-vdW-DF2 relaxation of a held top in our DFT code, with the learned potential PET-MAD choosing the steps (86 atoms): 351 s on 16 vCPUs (Intel Xeon).", "rev-vdW-DF2 force constants of an adsorbate by finite differences in our DFT code, 4 runs (86 atoms): 1,045 to 2,008 s each on 16 vCPUs (AMD EPYC)."]}